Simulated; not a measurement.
{"formula": "CsCrBr3", "space_group": "C2/c", "property": "band gap and magnetic moments under pressure", "method": {"name": "r²SCAN+U+rVV10 (U = 1 eV on Cr), from cells of slightly less and more volume with the shape and atoms relaxed, at 0 K", "program": "dft", "known_error": "In our tests of r²SCAN on nine mostly stiff crystals without moments, the gap's dE/d ln V was on average 1.0 eV from the measured one and its dE/dP 7 meV per GPa, though a soft crystal's error per GPa can be many times that, and those tests say nothing of a magnet's slopes."}, "notes": ["The remaining notes are on the crystal's structure and ground state.", "In our tests on five chlorides and bromides, the gap in r²SCAN with a U was up to 1.5 eV too narrow.", "r²SCAN+U+rVV10 can choose the wrong magnetic order, or give one to a crystal that really has none.", "With a U, an order of the d orbitals can distort a crystal far more than it really does."], "values": {"gap_slope_with_pressure_meV_per_GPa": -93.3, "gap_slope_with_log_volume_eV": 1.66, "least_direct_gap_slope_with_log_volume_eV": 1.36, "log_moment_slope_with_log_volume": 0.09, "hydrostatic_bulk_modulus_GPa": 17.8}, "structure": {"cell": {"a": 7.595, "b": 12.89, "c": 6.448, "beta": 92.05}, "sites": [["Cs", "4e", 0, 0.3364, 0.25], ["Cr", "4a", 0, 0, 0], ["Br", "4e", 0, 0.8428, 0.25], ["Br", "8f", 0.2474, 0.0852, 0.2187]], "relaxed_in": "r²SCAN+U+rVV10 (U = 1 eV on Cr)", "starting_structure": "a measured one from the Crystallography Open Database"}, "ground_state": {"method": "r²SCAN+U+rVV10", "program": "dft", "energy_above_hull_meV_per_atom": 0, "band_gap_eV": 1.28, "magnetic_order": "antiferromagnetic"}, "notes_on_the_results": {"notes": ["With 2% less and more volume (steps of 0.02 in ln V), and the shape and atoms relaxed, in the same magnetic order, the pressure changes by +0.38 and −0.33 GPa, which is a bulk modulus of 17.8 GPa. Each 1% of volume changes a by 0.33%, b by 0.31% and c by 0.36%, and the angles too.", "The r²SCAN+U+rVV10 gap changes by −33 meV when squeezed and by +34 meV when stretched, so dE/d ln V is 1.66 eV and dE/dP is −93.3 meV per GPa.", "The least direct gap changes by −26 meV when squeezed and by +28 meV when stretched, so its dE/d ln V is 1.36 eV and its dE/dP is −76.6 meV per GPa.", "The integral of the spin density's size, which is 0.84 μB per atom, changes by −0.19% when squeezed and by +0.18% when stretched, so d ln m/d ln V is 0.09.", "The remaining notes are on the crystal's structure and ground state.", "The crystal's relaxation began in space group P6_3mc with 10 atoms in the primitive cell, and didn't keep that symmetry."]}, "run_times": {"this_property": ["r²SCAN+U+rVV10 relaxation in a fixed cell, 9 runs (10 atoms, 120 k-points, spin-polarised): from 21 s (1 step) to 84 s (5 steps) on 16 vCPUs (AMD EPYC), summing to 8.2 min.", "r²SCAN+U+rVV10 single point with band energies, 3 runs (10 atoms, 120 k-points, bands at 39 k-points, spin-polarised): 28 to 31 s each on 16 vCPUs (AMD EPYC), summing to 90 s.", "Together these used 2.6 vCPU-hours."]}}